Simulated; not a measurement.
{"formula": "CaBiCuS3", "space_group": "P2_1/m", "property": "large polarons", "method": {"name": "r²SCAN, by Fröhlich's model and Feynman's solution of it, from the band masses, the Born charges and the vibrations at Γ", "program": "dft", "known_error": "In our tests on six simple semiconductors and halides, the electrons' coupling lay within 20% of the value that follows from measurements in five (listed by Devreese, arXiv:cond-mat/0004497) and was half of it in CuCl (whose measured phonon we took from memory), and holes, edges of d or f bands and compounds of Pb, Bi or Po weren't tested."}, "notes": ["Spin–orbit coupling is left out. Where an edge is made of the levels of Bi, other than s levels, it can change that carrier's mass severalfold, and the other values change with the mass.", "Masses are in electron masses, at the polar phonons' energy from each band edge, and α is the Fröhlich coupling. The model leaves out short-range forces, which can trap a carrier whatever its α.", "Here k is in the reciprocal vectors of the cell that is given.", "The remaining notes are on the crystal's structure and ground state.", "r²SCAN puts Cu's and Ag's filled d levels too high, so such a compound's gap is typically 0.6 to 1.1 eV too narrow, and can close.", "With spin–orbit coupling a gap in r²SCAN is usually too narrow, so it needn't be nearer the real one than the gap without."], "caution": "Some of these results are doubtful; see the notes after them.", "values": {"electron_frohlich_coupling": 1.75, "electron_polaron_binding_meV": 58, "electron_polaron_mass_m_e": 0.94, "hole_frohlich_coupling": 3.71, "hole_polaron_binding_meV": 127, "hole_polaron_mass_m_e": null, "mean_longitudinal_polar_phonon_meV": 32}, "structure": {"cell": {"a": 8.256, "b": 3.881, "c": 8.512, "beta": 101.06}, "sites": [["Ca", "2e", 0.1717, 0.25, 0.2329], ["Bi", "2e", 0.6644, 0.25, 0.1734], ["Cu", "2e", 0.0818, 0.25, 0.5799], ["S", "2e", 0.099, 0.25, 0.8647], ["S", "2e", 0.5873, 0.25, 0.8367], ["S", "2e", 0.789, 0.25, 0.5041]], "relaxed_in": "r²SCAN", "starting_structure": "a calculated one from the Alexandria database"}, "ground_state": {"method": "r²SCAN", "program": "dft", "energy_above_hull_meV_per_atom": 57, "magnetic_order": "none"}, "notes_on_the_results": {"notes": ["ε∞ is 7.94 and ε₀ is 32.9, and 1/ε∞ − 1/ε₀, as a mean over directions, is 0.0950. The longitudinal polar modes that screen most lie at about 33 meV.", "Electrons, at the zone-boundary point k = (0.5, 0, −0.5): the conductivity mass is 0.59, and α uses ⟨√m⟩² = 0.80. Summed over the polar modes, α is 1.75, and with a mean phonon of 32 meV the length √(ħ/2mω) is 12.2 Å. The polaron is bound by 57.6 meV, and its mass is 0.94. With the band's anisotropy, the coupling adds to the polaron's mass, to first order, as α = 2.47 would in a round band. By direction and band, the masses run from about 0.25 to 4.6 or more, so one mass stands for them only roughly.", "Holes, at the zone-boundary point k = (0, 0, 0.5): the conductivity mass is 1.4, and α uses ⟨√m⟩² = 3.6. Summed over the polar modes, α is 3.71, and with a mean phonon of 32 meV the length √(ħ/2mω) is 5.7 Å. The polaron is bound by 127 meV, and its mass is 8.7. With the band's anisotropy, the coupling adds to the polaron's mass, to first order, as α = 7.21 would in a round band. By direction and band, the masses run from about 0.50 to 60 or more, so one mass stands for them only roughly. The polaron's mass counts as no value, since at so strong a coupling it rises steeply with any error in α, and the carrier may trap itself. The conductivity mass and the polaron's mass are unsure, since they depend on how the band is interpolated and averaged between the calculated directions.", "Each band within 0.12 eV of an edge is calculated out to 0.4 Å⁻¹ from it, and interpolated smoothly between the calculated directions. The conductivity mass is from the carriers' mean squared speed in those bands, by Boltzmann's weights. Their kT is set to two fifths of the phonons' energy, so that a parabolic band's current would be carried at that energy.", "For the coupling and the range of masses, a band is taken as a parabola in each direction, which understates α and the polaron's mass where it flattens further out. Where it doesn't reach the phonons' energy, the parabola is fitted where it comes nearest to that, and is rough. In the coupling, a split-off band counts by its Boltzmann factor at 300 K, or is left out if it's over 0.04 eV away and flat in some direction. A polaron's mass is the conductivity mass times the factor that Feynman's whole solution gives for the ellipsoid that best fits its band.", "With so narrow a calculated gap, ε∞ and a light band's mass can be far off, and the polarons' values with them.", "Spin–orbit coupling more than halves the gap in r²SCAN, so these values, which leave it out, may be far off."]}, "run_times": {"this_property": ["r²SCAN DFPT Γ-point phonons, permittivity and Born charges with their ground state (12 atoms, 80 k-points, further k-points of its own for the field's response): 1.8 min on 16 vCPUs (Intel Xeon).", "r²SCAN single point with band energies, 2 runs (12 atoms, 36 k-points, bands at 105 k-points): 10 s each on 16 vCPUs (Intel Xeon).", "r²SCAN single point with band energies, 5 runs (12 atoms, 36 k-points): from 10 s to 29 s (both of those: bands at 10 k-points) on 4 vCPUs (Intel Xeon), summing to 75 s.", "r²SCAN single point with band energies (12 atoms, 36 k-points, bands at 169 k-points): 59 s on 4 vCPUs (Intel Xeon).", "Together these used 42 vCPU-minutes."]}}